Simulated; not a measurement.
{"formula": "Pd4Cu2Ag3", "space_group": "C2/m", "property": "electric field gradients and quadrupole couplings", "method": {"name": "r²SCAN", "program": "our DFT code", "known_error": "In our tests on 74 crystals, 83 quadrupole couplings of various elements lay typically 10% from the measured ones, and within 25% four times in five, though small ones can be far off."}, "notes": ["The gradients are for atoms at rest. Vzz is the tensor's principal value of largest size. A coupling is the size of eQVzz/h, for the isotope's tabulated quadrupole moment Q (Stone, IAEA, INDC(NDS)-0833, 2021). A site's number counts its element's sites in the structure's order."], "caution": "Some of these results are doubtful; see the notes after them.", "structure": {"cell": {"a": 8.621, "b": 3.938, "c": 8.286, "beta": 106.84}, "sites": [["Pd", "4i", 0.0008, 0, 0.6712], ["Pd", "4i", 0.333, 0, 0.1112], ["Cu", "4i", 0.3343, 0, 0.7835], ["Ag", "2a", 0, 0, 0], ["Ag", "4i", 0.3313, 0, 0.4423]], "relaxed_in": "r²SCAN", "starting_structure": "a calculated one from the Alexandria database"}, "values": {"sites": {"Pd1": {"Vzz_1e21_V_per_m2": -0.63, "asymmetry": 0.49, "isotope": "105Pd", "quadrupole_coupling_size_MHz": 10.1, "highest_NQR_line_MHz": 2.91}, "Pd2": {"Vzz_1e21_V_per_m2": 1.4, "asymmetry": 0.09, "isotope": "105Pd", "quadrupole_coupling_size_MHz": 22.4, "highest_NQR_line_MHz": 6.71}, "Cu": {"Vzz_1e21_V_per_m2": 0.87, "asymmetry": 0.81, "Vzz_axis": "at 32° to its shortest bond (to Pd)", "isotope": "63Cu", "quadrupole_coupling_size_MHz": 4.65, "highest_NQR_line_MHz": 2.57}, "Ag1": {"Vzz_1e21_V_per_m2": -2.09, "asymmetry": 0.2}, "Ag2": {"Vzz_1e21_V_per_m2": -0.47, "asymmetry": 0.63}}}, "ground_state": {"method": "r²SCAN", "program": "our DFT code", "energy_above_hull_meV_per_atom": 54, "magnetic_order": "none"}, "notes_on_the_results": {"notes": ["By Löwdin's projections, Cu's d orbitals hold 9.81 electrons, and dxy + dx²−y² − (dxz + dyz)/2 − dz² is 0.00, with z along the axis of Vzz. These counts move charge from anions to cations, so they compare only between sites with like neighbours, and to about 0.03 electron. A positive imbalance makes Vzz more positive, but uneven p orbitals, which aren't counted, often outweigh it.", "The gradient at Pd1 and Pd2 is what is left of large parts that cancel. In our repeats of gradients over 0.3 × 10²¹ V/m² that passed our other checks, our DFT code's and VASP's sizes differed by over a quarter at 3 of 36 sites of Pd and 12 of 55 of Pt.", "At Pd1, Pd2, Ag1 and Ag2, a coarser mesh of k-points may change the gradient by up to a quarter, or by 0.04 × 10²¹ V/m² where it is small.", "Where the asymmetry is near 1, Vzz's sign and axis say little."]}, "run_times": {"this_property": ["Our DFT code, r²SCAN single point with electric field gradients, 2 runs (9 atoms): 40 s (1,512 k-points) and 66 s (3,072 k-points) on 16 vCPUs.", "Our DFT code, r²SCAN single point (9 atoms, 675 k-points): 25 s on 16 vCPUs (Intel Xeon).", "Together these used 35 vCPU-minutes."]}}